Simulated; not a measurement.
{"formula": "MgAlF5", "space_group": "Immm", "property": "band gap", "method": {"name": "HSE06, without phonons or spin–orbit coupling, but for the values that name the coupling", "program": "dft"}, "caution": "The crystal's structure or ground state is in some doubt; see the notes after the results.", "values": {"band_gap_eV": 9.35, "gap_type": "direct", "valence_top_at": "Γ", "conduction_bottom_at": "Γ", "least_direct_gap_eV": 9.35, "band_gap_with_spin_orbit_eV": 9.35}, "structure": {"cell": {"a": 3.515, "b": 6.126, "c": 7.347}, "sites": [["Mg", "2a", 0, 0, 0], ["Al", "2c", 0.5, 0.5, 0], ["F", "2d", 0.5, 0, 0.5], ["F", "4h", 0, 0.2979, 0.5], ["F", "4i", 0, 0, 0.2575]], "relaxed_in": "r²SCAN", "starting_structure": "a calculated one, made by putting other elements into a structure from the Materials Project or the Crystallography Open Database and relaxing it with the learned potential PET-OMat"}, "ground_state": {"method": "r²SCAN", "program": "dft", "energy_above_hull_meV_per_atom": 46, "band_gap_eV": 7.92, "magnetic_order": "none"}, "notes_on_the_results": {"notes": ["Spin–orbit coupling doesn't change the gap in r²SCAN on this structure, and so is taken not to change HSE06's.", "The remaining notes are on the crystal's structure and ground state.", "Another structure of this formula, one built by analogy in space group C2/c, lies 9 meV per atom below the crystal."], "on_the_method": {"known_error": "In our tests on 19 halides to which it gave over 6 eV, HSE06 was 2 eV narrower than the measured gap on average."}}, "run_times": {"this_property": ["HSE06 single point with band energies (7 atoms, 81 k-points, bands at 4 k-points): 15 s on 16 vCPUs (AMD EPYC 7R13).", "r²SCAN+SOC single point with band energies (7 atoms, 144 k-points, with a search for the band edges over many further k-points): 7 s on 16 vCPUs (AMD EPYC).", "Together these used 5.9 vCPU-minutes.", "Of these, the runs added for a study of the band edges with spin–orbit coupling (methods run: r²SCAN+SOC) used 1.9 vCPU-minutes.", "A calculation may also rest on runs that weren't added for it."]}}